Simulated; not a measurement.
{"formula": "BeTe", "space_group": "F-43m", "property": "the gap and the moments in a hybrid functional", "method": {"name": "a hybrid functional, starting from the crystal as relaxed in r²SCAN", "program": "dft", "settings": {"hybrid": "r2SCANh"}, "run_in": "r²SCANh", "as_run": ["The DFT code calculated the crystal as relaxed in r²SCAN, with no atom moved, in r²SCANh, which has 10% exact exchange at every range, with the rest of exchange and correlation from r²SCAN."], "in_general": "Bands and any moments are made self-consistent in the hybrid from the ground state's magnetic order, with atoms held and without spin–orbit coupling. The less a crystal screens, the more exact exchange it needs. In our tests against 125 nonmagnetic solids' measured gaps, HSE06 was mostly nearer where PBE0 gave under 5 eV, which averaged 0.5 too wide. PBE0 was nearer above. Beyond 6.5 eV both fell short. The DFT code gives the levels and the moments, and our own scripts find the band edges among them.", "caveats": ["Spin–orbit coupling, which is left out, may narrow this gap. In our tests on 257 tellurides, pooled over methods from PBE and r²SCAN to hybrids and G₀W₀, it took 0.2 eV off the gap in the median, and up to 0.6."]}, "notes": ["The DFT code calculated the crystal as relaxed in r²SCAN, with no atom moved, in r²SCANh, which has 10% exact exchange at every range, with the rest of exchange and correlation from r²SCAN."], "values": {"band_gap_by_r²SCANh_in_eV": 2.84}, "structure": {"cell": {"a": 5.658}, "sites": [["Be", "4a", 0, 0, 0], ["Te", "4c", 0.25, 0.25, 0.25]], "relaxed_in": "r²SCAN", "starting_structure": "a calculated one from the Materials Project"}, "notes_on_the_results": {"notes": ["Band gap (r²SCANh): 2.84 eV, indirect, from Γ to X. The least direct gap is 4.58 eV, at Γ. Spin–orbit coupling, which is left out, may narrow this gap. In our tests on 257 tellurides, pooled over methods from PBE and r²SCAN to hybrids and G₀W₀, it took 0.2 eV off the gap in the median, and up to 0.6. r²SCAN's own gap is 2.37 eV, and its least direct gap is 4.04 eV."]}, "run_times": {"this_calculation": ["r²SCANh single point (2 atoms, 6×6×6 k-mesh): 11 s on 16 vCPUs (Intel Xeon)."]}}